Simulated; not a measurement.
{"formula": "Ca2SnGe2", "space_group": "P4/mbm", "property": "electron–phonon coupling and superconductivity", "method": {"name": "Harmonic phonons and their coupling to the electrons by linear response in r²SCAN, without spin–orbit coupling, and then the isotropic Eliashberg equations, with an assumed μ* of 0.13, the conventional value (arXiv:cond-mat/9604124), which we take at the phonons' root mean square energy", "program": "dft", "known_error": "In our tests on 39 superconductors it gave 0.3 to 5.5 times the measured transition temperature, and typically 1.3 times, on 20 its λ was typically 1.5 times the value inferred from experiment, and a few metals that hardly superconduct, or don't, got transitions of up to 12 K."}, "notes": ["The mesh of phonons stands for a supercell 14 Å wide. The electrons' smearing of 0.4 eV, with which the phonons were calculated, can hide a weak charge-density wave. For the sums over the Fermi surface, the phonons and their coupling were interpolated onto a much denser mesh.", "Our own script gets the gap at 0 K, which is Δ and not 2Δ, from the isotropic transition by Mitrović's fit, the coherence length from that gap, and the penetration depth from λ and the plasma energy, as means over directions for a crystal without defects."], "caution": "Some of these results are doubtful; see the notes after them.", "values": {"electron_phonon_coupling_lambda": 0.56, "lambda_by_the_element_that_moves": {"Ca": 0.14, "Sn": 0.18, "Ge": 0.23}, "three_lowest_branches_share_of_lambda_percent": 19, "most_strongly_coupled_share_of_the_zone_that_gives_half_of_lambda_percent": 45, "superconducting_temperature_K": 1.5, "superconducting_temperature_at_other_mu_star_K": {"0.10": 2.3, "0.16": 0.87}, "superconducting_temperature_anisotropic_K": 1.6, "superconducting_temperature_by_mcmillans_formula_K": 1.7, "superconducting_temperature_by_allen_and_dynes_formula_K": 1.7, "superconducting_gap_meV": 0.23, "gap_spread_percent": 48, "london_penetration_depth_nm": 59, "coherence_length_nm": 390, "sommerfeld_coefficient_with_phonon_enhancement_mJ_per_K2_per_mol_of_formula_units": 7.0, "states_of_both_spins_at_fermi_level_per_eV_per_atom": 0.38, "plasma_energy_eV": 4.1, "root_mean_square_fermi_speed_1e6_m_per_s": 0.65, "coupling_weighted_logarithmic_mean_phonon_energy_meV": 12, "coupling_weighted_root_mean_square_phonon_energy_meV": 14, "lambda_times_mean_square_phonon_energy_meV2": 110, "phonon_energy_below_which_half_of_lambda_lies_meV": 12, "highest_phonon_energy_meV": 29}, "structure": {"cell": {"a": 7.414, "c": 4.457}, "sites": [["Ca", "4g", 0.1773, 0.6773, 0], ["Sn", "2b", 0, 0, 0.5], ["Ge", "4h", 0.381, 0.881, 0.5]], "relaxed_in": "r²SCAN", "starting_structure": "a calculated one from the Materials Project"}, "ground_state": {"method": "r²SCAN", "program": "dft", "energy_above_hull_meV_per_atom": 19, "magnetic_order": "none"}, "notes_on_the_results": {"notes": ["The anisotropic transition temperature is from equations that let the gap vary over the Fermi surface, and follow the density of states away from the Fermi level. At a quarter of that temperature, the middle 90% of the states at the Fermi level have gaps of 0.17 to 0.29 meV, a spread of 48% of their mean.", "With an eighth of the points on the mesh for the Fermi surface, λ comes out 1% lower, and the transition within 0.1 K. The full mesh's density of states is within 3% of the converged one. The phonons' own mesh wasn't refined. At q = (0.5, 0, 0) and q = (0.5, 0, 0.5) in the reciprocal axes of the cell that is given, where a distortion would double the primitive cell, the phonons are merely interpolated, so an instability there could be missed."]}, "run_times": {"this_property": ["r²SCAN single point, 2 runs (10 atoms): 5 s (45 k-points) and 18 s (350 k-points) on 4 vCPUs (AMD EPYC).", "r²SCAN relaxation (10 atoms, 160 k-points, 2 steps): 7 s on 16 vCPUs (AMD EPYC).", "r²SCAN DFPT electron–phonon coupling with its ground state, Boltzmann resistivity and Eliashberg equations (10 atoms, 64 k-points, 8-point q-mesh, 1,728-point fine k- and q-mesh): 32 min on 60 vCPUs (Intel Xeon).", "Together these used 33 vCPU-hours."]}}